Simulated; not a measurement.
{"formula": "RbCrIO6", "space_group": "C2", "property": "relaxed structure and formation energy", "method": {"name": "r²SCAN", "program": "dft", "known_error": "On oxides and halides in our tests, it missed measured formation enthalpies by 0.07 eV per atom and volumes by 1% on average. Its competing phases and elements may have used any of our builds. Put on one zero, their energies agreed within 0.13 meV per atom in nine of ten, but about one magnetic run in fifty ended in another state."}, "notes": ["A learned potential took the relaxation's first steps, and DFT finished it. No distortion of lower symmetry was looked for, except any that an order of spins or orbitals brings, so the crystal may be unstable against one.", "The values with spin–orbit coupling rest on a further run, with no atom moved and the spins started along c. All the others leave it out.", "The hull is built from a list of measured and predicted phases of these elements, in the same method. Most of those were relaxed by a learned potential and then loosely by DFT, which in a few left the potential's cell as it was.", "In our tests the cohesive energies of 22 transition metals missed by 0.4 eV per atom on average, and a compound carries its elements' errors in proportion.", "A label such as O1 counts that element's sites, in the structure's order.", "Our list of phases has no other structure of this formula, so none was compared.", "Its gap is called direct or indirect in the zone of the magnetic cell, which is twice as large as the crystal's primitive cell and folds its bands.", "r²SCAN can choose the wrong magnetic order, or give one to a crystal that really has none."], "caution": "Some of these results are doubtful; see the notes after them.", "structure": {"cell": {"a": 5.165, "b": 8.669, "c": 6.369, "beta": 91.27}, "sites": [["Rb", "2a", 0, 0, 0], ["Cr", "2b", 0, 0.6754, 0.5], ["I", "2b", 0, 0.3318, 0.5], ["O", "4c", 0.1123, 0.4971, 0.6684], ["O", "4c", 0.189, 0.1921, 0.6681], ["O", "4c", 0.1979, 0.8023, 0.6698]], "relaxed_in": "r²SCAN", "before_relaxation": {"source": "a calculated one from the Alexandria database", "space_group": "C2", "cell": {"a": 5.244, "b": 8.829, "c": 6.434, "beta": 91.08}, "sites": [["Rb", "2a", 0, 0, 0], ["Cr", "2b", 0, 0.6741, 0.5], ["I", "2b", 0, 0.3319, 0.5], ["O", "4c", 0.1106, 0.4964, 0.6697], ["O", "4c", 0.1877, 0.1932, 0.6692], ["O", "4c", 0.1999, 0.8022, 0.6714]]}}, "values": {"formation_energy_eV_per_atom": -1.261, "energy_above_hull_meV_per_atom": 67, "cohesive_energy_eV_per_atom": 3.77, "band_gap_eV": 1.0, "gap_is_direct": false, "least_direct_gap_eV": 1.05, "density_g_per_cm3": 4.2, "volume_Å3_per_atom": 15.84, "magnetic_order": "antiferromagnetic", "kind_of_order_is_decided_in_this_method": true, "net_moment_μB_per_formula_unit": 0.0, "formation_energy_with_spin_orbit_eV_per_atom": -1.252, "band_gap_with_spin_orbit_eV": 1.0, "dimensions_of_bonding": 3, "is_polar": true, "nearest_neighbours_Å": {"Cr–O": 1.84, "I–O": 1.87, "Rb–O": 2.88}, "neighbours": {"Rb": "6 O (4 at 2.88 and 2 at 2.92 Å) [4 more O at 3.69 to 3.74 Å]", "Cr": "6 O (2 at 1.84 and 4 at 1.96 Å) [CrO₆ octahedron, angles 76 to 106°]", "I": "6 O (2 at 1.87, 2 at 1.88 and 2 at 1.94 Å) [IO₆ octahedron, angles 80 to 100°]", "O1": "1 I at 1.87 Å, 1 Cr at 1.96 Å (I–O–Cr 102°) and 1 Rb at 2.88 Å", "O2": "1 I at 1.88 Å, 1 Cr at 1.96 Å (I–O–Cr 99°) and 1 Rb at 2.88 Å", "O3": "1 Cr at 1.84 Å, 1 I at 1.94 Å (Cr–O–I 101°) and 1 Rb at 2.92 Å"}, "lowest_mixture_of_other_formulas": [{"formula": "Rb2Cr2O7", "space_group": "C2/c", "share_of_atoms": 0.611, "formation_energy_eV_per_atom": -2.033, "structure_is_from": "the Materials Project"}, {"formula": "I2O5", "space_group": "P2_1/c", "share_of_atoms": 0.389, "formation_energy_eV_per_atom": -0.221, "structure_is_from": "the Materials Project"}], "energy_above_that_mixture_meV_per_atom": 67}, "notes_on_the_results": {"notes": ["Through its 6 O, Cr shares edges with 3 I. Through its 6 O, I shares edges with 3 Cr. That count leaves out Rb.", "The formation energy is relative to bcc Rb, antiferromagnetic bcc Cr, solid I₂ and O₂ molecules.", "Without a U, the gap in r²SCAN of a compound with moments on an open d shell can be several times too narrow."]}, "run_times": {"relaxation_and_ground_state": ["The learned potential PET-OMat, first guess at the structure, which DFT may not use (9 atoms): 8 s on 4 vCPUs (AMD EPYC).", "r²SCAN single point, 11 runs: from 8 s (9 atoms, 81 k-points, light settings) to 19 s (18 atoms, 42 k-points, spin-polarised, light settings) on 4 vCPUs (AMD EPYC), summing to 2.5 min.", "r²SCAN single point, 4 runs (spin-polarised): from 9 s (18 atoms, 48 k-points, light settings) to 26 s (18 atoms, 144 k-points) on 16 vCPUs (AMD EPYC), summing to 61 s.", "r²SCAN relaxation, 3 runs (9 atoms, spin-polarised): from 10 s (288 k-points, 2 steps) to 19 s (144 k-points, 8 steps) on 16 vCPUs (AMD EPYC), summing to 40 s.", "r²SCAN single point with band energies, 4 runs (18 atoms, spin-polarised): from 9 s (24 k-points, bands at 13 k-points) to 56 s (144 k-points, bands at 132 k-points) on 16 vCPUs (AMD EPYC), summing to 2.2 min.", "r²SCAN+SOC single point with band energies (18 atoms, 24 k-points, bands at 13 k-points): 22 s on 16 vCPUs (AMD EPYC).", "Together these used 78 vCPU-minutes."]}}